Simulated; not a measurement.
{"step": "Si2H6* → 2 SiH3*", "covered_by": "Br*, 8 in the cell, or 6.4 a nm²", "face": "tetragonal WSi₂(112)", "about": "Part of a network of reactions for the thermal atomic layer deposition of WSi2 on itself. The slab was cut from the crystal at rev-vdW-DF2's lattice (a = 3.226, c = 7.858 Å), and is 8.4 Å thick, with its lowest 57% of atoms held and Si outermost. In rev-vdW-DF2 it had the lowest surface energy of 19 endings of 9 low-index faces that aren't polar, each in its smallest cell, at chemical potentials midway between those of the film's equilibria with its two neighbouring solids. In rev-vdW-DF2's tests of this slab with Cl, CO and an adatom, a finer k-mesh than the energies' moved an energy of adsorption by up to 0.005 eV (0.3%), a wider cell (where the site was the same) by 0.04 eV (2.4%), and more held layers by 0.09 eV (5.5%), where the percentages are of those energies' mean size. Its outer atoms shift off their symmetric places, in patterns that lie within 0.02 eV a cell of one another. The film is taken to be this form of the crystal, though it may grow in another, or be amorphous.", "method": "Plane-wave PAW DFT in our DFT code. rev-vdW-DF2 made the structures and vibrations, from starts that learned potentials proposed, and r²SCAN+rVV10, optB88-vdW and RPBE are single points on those structures. optB88-vdW is close kin to rev-vdW-DF2, so their agreement shows little. RPBE has no dispersion, so it binds large fragments too weakly, to the slab and to each other. A star marks what is adsorbed. Energies are electronic, with no zero-point energy unless they say so. PET-MAD ran with D3 dispersion. The slab is W24Si60, with its lowest 48 atoms held, in a cell of 1.24 nm² by 27.5 Å, with a dipole correction. Its k-mesh is 2×2 shifted for structures and 3×3 for energies, which are extrapolated from a Gaussian smearing of 0.2 eV. Each energy had a search for lower electronic states. rev-vdW-DF2's also tested for a magnet, and the other methods have spin only where it found one. In a bond or a structure the slab's atoms are marked (s) and the layer's (l), and z is from the slab's highest atom under the layer alone. Atoms count as bonded within 1.22 times the sum of their covalent radii plus 0.1 Å, and hollows of different stacking aren't told apart. Wavenumbers are with the slab held still, so by the reduced mass the stretch of a bond to one of its atoms is too low, by up to about half where that atom is much the lighter. The layer is held still too, so the stretch of a heavy atom's bond to one of its light atoms can be several times too low. The layer's copies are spectators, and whatever the equation names is added to them. Every structure has that same count, which stay whole on the slab but are arranged anew, and its energy is taken against the layer alone, as its own search arranged it, which needn't be the lowest way. What is added can squeeze the spectators into the rest of a small cell, which can cost more than on a wide face at this coverage. Only a metal atom that is added, bare or in a complex, may bond to spectators, and not if one of its ligands is their like. Any other bond to one counts as another species, and so as another step. Whether such a layer would form, or last at a process's temperature, isn't tested here. Each reactant and product is at its lowest found, in a cell of its own with the whole layer. But Si2H6* was sought by landing the free molecule, so a lower form may lie behind a barrier. A path may pass through such a form, and the values still count from the given one.", "the_layer_alone_in_rev-vdW-DF2": {"copies_by_their_bonds": {"Br to 1 Si": 6, "Br to 1 Si and 1 W": 2}, "it_rebuilds_the_face": "It moves atoms of the slab by up to about 0.9 Å."}, "search": "The learned potential PET-MAD began 36 scans and 80 guesses with the bonds half made, tried tops in 64 further arrangements of the spectators, and refined the lowest.", "known_errors": ["Against 15 barriers of small molecules on Ru, Rh, Ir and NiAl, derived from measurements (three are those of functionals that match molecular beams, one of them RPBE), the mean absolute error was 0.41 eV (46% of the mean size) in rev-vdW-DF2, 0.50 (55%) in r²SCAN+rVV10, 0.35 (39%) in optB88-vdW and 0.16 (18%) in RPBE. On average rev-vdW-DF2 put the 7 from the gas 0.56 eV (77%) too low, the 5 splittings on the surface 0.29 eV (31%) too low and the 3 recombinations 0.28 eV (22%) too high. In rev-vdW-DF2, 29 differences between them of over 0.2 eV (0.87 on average) were 58% off, and 86% had the right sign. So rev-vdW-DF2 missed our pass mark (0.2 eV and 25%, with differences under 50% off and 85% right in sign). RPBE met it. Trends between faces are barely tested. No measured case had a halogen, a precursor or a large ligand, or was on Mo or a silicide.", "That check is of clean faces. Among spectators only two values were checked, water's binding among O on Ru and CO's barrier to burning among O on Rh (with 0.44 of a layer, against the measured 0.5), and the mean absolute error was 0.18 eV (20% of the mean size) in rev-vdW-DF2, 0.33 (37%) in r²SCAN+rVV10, 0.18 (21%) in optB88-vdW and 0.27 (30%) in RPBE. These are too few for a pass.", "A lower arrangement may exist. A fragment that is no step's reactant has seldom had such a start.", "Of 161 random states and tops on covered faces, a search twice as long from another seed found one lower by over 0.1 eV for 29 (18%), by 1.12 eV at most, and only a higher one for 25. It found one for 1 of the 2 that had none.", "In 14 random cases with no spin in the narrower cells, VASP's r²SCAN+rVV10 gave the saddles' heights over their two ends within 0.008 eV of this program's on average (1.0% of their mean size), and 0.04 eV at worst."], "outcome": "Its barrier is unknown, which doesn't show that the step is slow. The search with the potential found no path from these reactants to these products. That may mean that the layer leaves it no room or reacts with it, or only that the search failed.", "reaction_energy_eV": {"covered": {"r²SCAN+rVV10": -0.83, "optB88-vdW": -0.49, "RPBE": 0.45, "signs": "differ, but only by RPBE's"}, "clean": {"rev-vdW-DF2": -1.38, "r²SCAN+rVV10": -1.55, "optB88-vdW": -1.35, "RPBE": -1.43}}, "doubts": ["Some of these results are doubtful; see the notes after them."], "notes_on_the_results": {"doubts": ["Si2H6*, with the layer, moves an atom of the slab by about 0.97 Å, so it doesn't simply lie on the face as that was cut.", "SiH3*, with the layer, moves an atom of the slab by about 1.2 Å, so it doesn't simply lie on the face as that was cut.", "In rev-vdW-DF2 2 of 3 starts of SiH3* on the clean face didn't stay as they were. The lowest of those became SiH2* + H*, 0.44 eV below the given state, which may be short-lived."]}, "run_times": ["a search for a fragment's layers with the learned potential PET-MAD (100 atoms): 1,198 s on 16 vCPUs (AMD EPYC).", "anneals by molecular dynamics, and relaxations with a learned potential, and not DFT (92 atoms): 98 s on one shared H100.", "relaxations with a learned potential, and not DFT (92 atoms): 2 s on one shared H100.", "rev-vdW-DF2 relaxation of a slab in our DFT code, 4 runs (92 atoms): 66 to 101 s each on 16 vCPUs (AMD EPYC).", "rev-vdW-DF2 single point on a slab in our DFT code, with a search for lower electronic states (92 atoms): 262 s on 16 vCPUs (AMD EPYC).", "a search for a fragment's poses with the learned potential PET-MAD (92 atoms): 310 s on 16 vCPUs (AMD EPYC).", "a search for a step's saddles with the learned potential PET-MAD, 2 runs (92 to 100 atoms): 1,187 to 2,252 s each on 16 vCPUs (AMD EPYC).", "a search for a fragment's poses among spectators with the learned potential PET-MAD (100 atoms): 704 s on 16 vCPUs (Intel Xeon)."]}